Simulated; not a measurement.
{"formula": "Li4Ta3NbO12", "space_group": "R3", "property": "band gap under pressure", "method": {"name": "r²SCAN, from cells of slightly less and more volume with the shape and atoms relaxed, at 0 K", "program": "dft", "known_error": "In our tests of r²SCAN on nine mostly stiff crystals without moments, the gap's dE/d ln V was on average 1.0 eV from the measured one and its dE/dP 7 meV per GPa, though a soft crystal's error per GPa can be many times that."}, "notes": ["The slopes leave out spin–orbit coupling, which can change them.", "The remaining notes are on the crystal's structure and ground state.", "In a wide-gap oxide of Ti, V, Nb, Ta, Mo or W, the gap in r²SCAN is typically 0 to 15% below the measured edge of absorption, by our tests."], "structure": {"cell": {"a": 5.136, "c": 27.638}, "sites": [["Li", "3a", 0, 0, 0], ["Li", "3a", 0, 0, 0.2489], ["Li", "3a", 0, 0, 0.4987], ["Li", "3a", 0, 0, 0.7482], ["Ta", "3a", 0, 0, 0.1405], ["Ta", "3a", 0, 0, 0.3905], ["Ta", "3a", 0, 0, 0.8904], ["Nb", "3a", 0, 0, 0.6402], ["O", "9b", 0.0459, 0.7025, 0.3567], ["O", "9b", 0.0469, 0.3439, 0.1067], ["O", "9b", 0.0469, 0.3436, 0.6066], ["O", "9b", 0.0471, 0.703, 0.8567]], "relaxed_in": "r²SCAN", "starting_structure": "an ordered model of a disordered alloy, made by putting other elements into a structure from the Materials Project or the Crystallography Open Database and relaxing it with the learned potential PET-OMat"}, "values": {"gap_slope_with_pressure_meV_per_GPa": 19.9, "gap_slope_with_log_volume_eV": -2.55, "least_direct_gap_slope_with_log_volume_eV": null, "hydrostatic_bulk_modulus_GPa": 128}, "ground_state": {"method": "r²SCAN", "program": "dft", "energy_above_hull_meV_per_atom": 1, "band_gap_eV": 4.15, "band_gap_with_spin_orbit_eV": 4.07, "magnetic_order": "none"}, "notes_on_the_results": {"notes": ["With 2% less and more volume (steps of 0.02 in ln V), and the shape and atoms relaxed, the pressure changes by +2.70 and −2.43 GPa, which is a bulk modulus of 128 GPa. Each 1% of volume changes a by 0.38% and c by 0.24%.", "The r²SCAN gap changes by +56 meV when squeezed and by −46 meV when stretched, so dE/d ln V is −2.55 eV and dE/dP is 19.9 meV per GPa.", "The least direct gap is given no slope, since the cell folds the bands of a smaller one."]}, "run_times": {"this_property": ["r²SCAN relaxation in a fixed cell, 5 runs (20 atoms, 242 k-points): from 19 s (4 steps) to 30 s (6 steps) on 16 vCPUs (AMD EPYC), summing to 2.1 min.", "r²SCAN single point with band energies, 3 runs (20 atoms, 49 k-points, bands at 33 k-points): 16 to 17 s each on 4 vCPUs (AMD EPYC), summing to 49 s.", "Together these used 37 vCPU-minutes."]}}